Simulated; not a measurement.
{"formula": "ZrPtAuZn", "space_group": "F-43m", "property": "Mössbauer parameters", "of": {"nucleus": "197Au"}, "method": {"name": "r²SCAN", "program": "dft", "known_error": "In our tests on ten salts, and no alloy, its splittings missed the measured ones by 0.4 mm/s on average, and by as much where they were small."}, "notes": ["The parameters are for atoms at rest. They are calculated with harder PAW data than usual. Velocities are for the γ ray of 77.3 keV.", "The line was fitted to shifts from −1.47 to +2.45 mm/s, so one outside that range may be further off.", "The values leave out spin–orbit coupling."], "values": {"sites": {"Au": {"isomer_shift_mm_per_s": null, "quadrupole_splitting_mm_per_s": 0}}}, "structure": {"cell": {"a": 6.502}, "sites": [["Zr", "4a", 0, 0, 0], ["Pt", "4c", 0.25, 0.25, 0.25], ["Au", "4d", 0.75, 0.75, 0.75], ["Zn", "4b", 0.5, 0.5, 0.5]], "relaxed_in": "r²SCAN", "starting_structure": "a calculated one from the Open Quantum Materials Database"}, "ground_state": {"method": "r²SCAN", "program": "dft", "energy_above_hull_meV_per_atom": 81, "magnetic_order": "none"}, "notes_on_the_results": {"notes": ["At Au the isomer shift comes out as +4.66 mm/s.", "By Löwdin's projections, Au's d orbitals hold 9.61 electrons. These counts move charge from anions to cations, so they compare only between sites with like neighbours, and to about 0.03 electron.", "The isomer shift is against a source in Pt, from the density at the nucleus by a straight line that is fitted to the measured shifts of 12 sites. It misses those by nearly a fifth of their range, so the shift isn't given as a value."]}, "run_times": {"this_property": ["r²SCAN single point with electric field gradients, 2 runs (4 atoms, 800 eV cutoff): 32 s (18×18×18 k-mesh) and 57 s (24×24×24 k-mesh) on 4 vCPUs (AMD EPYC).", "r²SCAN single point (4 atoms, 15×15×15 k-mesh): 15 s on 4 vCPUs (AMD EPYC).", "Together these used 6.9 vCPU-minutes."]}}